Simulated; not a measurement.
{"formula": "TaSe2", "space_group": "P-1", "property": "Bader charges", "method": {"name": "r²SCAN+rVV10, with Bader's analysis of the density", "program": "our DFT code", "known_error": "In our tests on over 100 crystals, our DFT code's and VASP's mean charges of an element differed by 0.01 e in the median, and by about 0.3 e at most, in perchlorates, where our DFT code's match a calculation with all the electrons."}, "notes": ["Sites are numbered by element in the order of the structure's list, and are given only where an element's atoms differ by 0.05 e or more.", "A Bader charge is not an oxidation state: in a salt it's usually smaller, and in an alloy it also counts how the atoms share the space.", "Our own script averages the atoms' charges, and gives any maximum of the density on a bond between two like atoms of a non-metal or metalloid to those atoms.", "Electrons between the atoms, as in an electride, count as an atom's unless the density has a maximum there.", "The values leave out spin–orbit coupling."], "structure": {"cell": {"a": 8.769, "b": 9.452, "c": 11.206, "alpha": 74.44, "beta": 76.96, "gamma": 87.2}, "sites": [["Ta", "1a", 0, 0, 0], ["Ta", "2i", 0.0697, 0.2134, 0.7163], ["Ta", "2i", 0.1509, 0.4866, 0.3619], ["Ta", "2i", 0.2137, 0.7168, 0.0699], ["Ta", "2i", 0.2825, 0.9297, 0.7864], ["Ta", "2i", 0.3606, 0.1507, 0.4864], ["Ta", "2i", 0.4877, 0.3621, 0.1519], ["Se", "2i", 0.0061, 0.0574, 0.2173], ["Se", "2i", 0.079, 0.2811, 0.9187], ["Se", "2i", 0.0838, 0.1944, 0.4769], ["Se", "2i", 0.1401, 0.4984, 0.6021], ["Se", "2i", 0.1776, 0.4221, 0.1598], ["Se", "2i", 0.2266, 0.7526, 0.2925], ["Se", "2i", 0.2245, 0.6449, 0.8569], ["Se", "2i", 0.3035, 0.9834, 0.9927], ["Se", "2i", 0.3239, 0.8786, 0.5565], ["Se", "2i", 0.3753, 0.2049, 0.6902], ["Se", "2i", 0.4039, 0.1045, 0.2509], ["Se", "2i", 0.4454, 0.4263, 0.3714], ["Se", "2i", 0.4832, 0.3429, 0.9349]], "relaxed_in": "r²SCAN+rVV10", "starting_structure": "a calculated one from the Materials Project"}, "values": {"mean_charges_e": {"Ta": 1.66, "Se": -0.83}, "charges_of_unlike_sites_e": {"Ta1": 1.42, "Ta2": 1.55, "Ta3": 1.82, "Ta4": 1.54, "Ta5": 1.54, "Ta6": 1.82, "Ta7": 1.82, "Se1": -0.82, "Se2": -0.82, "Se3": -0.84, "Se4": -0.85, "Se5": -0.83, "Se6": -0.81, "Se7": -0.81, "Se8": -0.82, "Se9": -0.85, "Se10": -0.8, "Se11": -0.83, "Se12": -0.87, "Se13": -0.85}, "mean_basin_volumes_Å3": {"Ta": 13.6, "Se": 26.7}}, "ground_state": {"method": "r²SCAN+rVV10", "program": "our DFT code", "energy_above_hull_meV_per_atom": 8, "magnetic_order": "none"}, "notes_on_the_results": {"notes": ["The remaining notes are on the crystal's structure and ground state.", "The crystal lies 8 meV per atom above another structure of this formula, a measured one (COD 2310532) in space group P6_3/mmc."]}, "run_times": {"this_property": ["Our DFT code, r²SCAN+rVV10 single point with Bader charges (39 atoms, 120 k-points): 3.7 min on 16 vCPUs (AMD EPYC)."]}}